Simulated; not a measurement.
{"formula": "Ca2NiRh2", "space_group": "Immm", "property": "relaxed structure and formation energy", "method": {"name": "r²SCAN", "program": "dft", "known_error": "On alloys and other crystals with few anions or none in our tests, it missed measured formation enthalpies by 0.05 eV per atom and volumes by 1.5% on average. Its competing phases and elements may have used any of our builds. Put on one zero, their energies agreed within 0.13 meV per atom in nine of ten, but about one magnetic run in fifty ended in another state."}, "notes": ["A learned potential took the relaxation's first steps, and DFT finished it. No distortion of lower symmetry was looked for, except any that an order of spins or orbitals brings, so the crystal may be unstable against one.", "The hull is built from a list of measured and predicted phases of these elements, in the same method. Most of those were relaxed by a learned potential and then loosely by DFT, which in a few left the potential's cell as it was.", "In our tests the cohesive energies of 22 transition metals missed by 0.4 eV per atom on average, and a compound carries its elements' errors in proportion.", "The states at the Fermi level are averaged over about 0.1 eV.", "The formation energy is relative to fcc Ca, ferromagnetic fcc Ni and fcc Rh.", "Our list of phases has no other structure of this formula, so none was compared.", "The calculation leaves out spin–orbit coupling, which is strong on Rh, and can change or remove the moments, and with them the order and any gap."], "caution": "Some of these results are doubtful; see the notes after them.", "values": {"formation_energy_eV_per_atom": -0.307, "energy_above_hull_meV_per_atom": 60, "cohesive_energy_eV_per_atom": 4.25, "band_gap_eV": 0.0, "states_at_fermi_level_per_eV_per_atom": 0.53, "unenhanced_sommerfeld_coefficient_mJ_per_K2_per_mol_of_atoms": 1.26, "density_g_per_cm3": 5.9, "volume_Å3_per_atom": 19.41, "magnetic_order": "antiferromagnetic", "kind_of_order_is_decided_in_this_method": false, "net_moment_μB_per_formula_unit": 0.0, "dimensions_of_bonding": 3, "is_polar": false, "nearest_neighbours_Å": {"Ni–Rh": 2.5, "Ca–Rh": 2.99}, "neighbours": {"Ca": "6 Rh (2 at 2.99 and 4 at 3.04 Å), 4 Ni (2 at 3.10 and 2 at 3.43 Å) and 5 Ca (4 at 3.46 and 1 at 3.52 Å)", "Ni": "4 Rh at 2.50 Å and 8 Ca (4 at 3.10 and 4 at 3.43 Å) [distorted icosahedron]", "Rh": "2 Ni at 2.50 Å, 2 Rh at 2.51 and 2.60 Å and 6 Ca (2 at 2.99 and 4 at 3.04 Å)"}, "lowest_mixture_of_other_formulas": [{"formula": "Ca2NiRh3", "space_group": "R-3m", "share_of_atoms": 0.45, "formation_energy_eV_per_atom": -0.397, "structure_is_from": "Alexandria"}, {"formula": "CaNiRh", "space_group": "P4_122", "share_of_atoms": 0.375, "formation_energy_eV_per_atom": -0.345, "structure_is_from": "our own calculations"}, {"formula": "Ca5Rh2", "space_group": "C2/c", "share_of_atoms": 0.175, "formation_energy_eV_per_atom": -0.333, "structure_is_from": "Alexandria"}], "energy_above_that_mixture_meV_per_atom": 60}, "structure": {"cell": {"a": 4.267, "b": 5.11, "c": 8.901}, "sites": [["Ca", "4i", 0, 0, 0.3023], ["Ni", "2b", 0, 0.5, 0.5], ["Rh", "4g", 0, 0.254, 0]], "relaxed_in": "r²SCAN", "before_relaxation": {"source": "a calculated one from the Alexandria database", "space_group": "Immm", "cell": {"a": 4.313, "b": 5.187, "c": 8.921}, "sites": [["Ca", "4i", 0, 0, 0.3025], ["Ni", "2b", 0, 0.5, 0.5], ["Rh", "4g", 0, 0.2546, 0]]}}, "notes_on_the_results": {"notes": ["The magnetic order is undecided, since the lowest states are too close to rank with confidence. DFT often gives a metal weak moments that the real one lacks, so this one's may not be real."]}, "run_times": {"relaxation_and_ground_state": ["The learned potential PET-OMat, first guess at the structure, which DFT may not use (5 atoms): 9 s on 4 vCPUs (AMD EPYC).", "r²SCAN single point, 6 runs (5 atoms): from 7 s (576 k-points, light settings) to 42 s (576 k-points, spin-polarised, light settings) on 4 vCPUs (AMD EPYC), summing to 2.2 min.", "r²SCAN single point, 9 runs (10 atoms, spin-polarised): from 7 s (288 k-points, light settings) to 25 s (480 k-points) on 16 vCPUs (AMD EPYC), summing to 2.6 min.", "r²SCAN relaxation, 3 runs (spin-polarised): from 10 s (5 atoms, 432 k-points, 6 steps) to 37 s (10 atoms, 480 k-points, 4 steps) on 16 vCPUs (AMD EPYC), summing to 65 s.", "r²SCAN single point with band energies (10 atoms, 480 k-points, bands at 356 k-points, spin-polarised): 57 s on 16 vCPUs (AMD EPYC).", "Together these used 84 vCPU-minutes."]}}